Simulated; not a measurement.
{"formula": "La2MgPt4Si3", "space_group": "P-4m2", "property": "relaxed structure and formation energy", "method": {"name": "r²SCAN", "program": "our DFT code", "known_error": "On alloys and other crystals with few anions or none in our tests, it missed measured formation enthalpies by 0.05 eV per atom and volumes by 1.5% on average. Its competing phases and elements may have used any of our builds. Put on one zero, their energies agreed within 0.13 meV per atom in nine of ten, but about one magnetic run in fifty ended in another state."}, "notes": ["A learned potential took the relaxation's first steps, and DFT finished it. No distortion of lower symmetry was looked for, except any that an order of spins or orbitals brings, so the crystal may be unstable against one.", "The values with spin–orbit coupling rest on a further run, with no atom moved. All the others leave it out. In our tests on six compounds, our DFT code and VASP differed by 0.01 eV per atom on average in the coupling's effect on the formation energy.", "The hull is built from a list of measured and predicted phases of these elements, in the same method. Most of those were relaxed by a learned potential and then loosely by DFT, which in a few left the potential's cell as it was.", "In our tests the cohesive energies of 22 transition metals missed by 0.4 eV per atom on average, and a compound carries its elements' errors in proportion.", "The states at the Fermi level are averaged over about 0.1 eV.", "A label such as Pt1 counts that element's sites, in the structure's order.", "The formation energy is relative to double hcp La, hcp Mg, fcc Pt and diamond Si.", "Our list of phases has no other structure of this formula, so none was compared."], "values": {"formation_energy_eV_per_atom": -1.137, "energy_above_hull_meV_per_atom": 14, "cohesive_energy_eV_per_atom": 5.77, "band_gap_eV": 0.0, "states_at_fermi_level_per_eV_per_atom": 0.4, "unenhanced_sommerfeld_coefficient_mJ_per_K2_per_mol_of_atoms": 0.95, "density_g_per_cm3": 10.3, "volume_Å3_per_atom": 18.81, "magnetic_order": "none", "formation_energy_with_spin_orbit_eV_per_atom": -1.121, "band_gap_with_spin_orbit_eV": 0.0, "states_at_fermi_level_with_spin_orbit_per_eV_per_atom": 0.41, "dimensions_of_bonding": 3, "is_polar": false, "nearest_neighbours_Å": {"Pt–Si": 2.42, "Mg–Pt": 2.57, "La–Pt": 3.26}, "neighbours": {"La": "8 Pt (4 at 3.26 and 4 at 3.31 Å), 6 Si (4 at 3.29 and 2 at 3.35 Å) and 2 Mg at 3.35 Å [1 more Si at 3.78 Å]", "Mg": "4 Pt at 2.57 Å, 4 Si at 3.04 Å and 4 La at 3.35 Å [distorted cuboctahedron]", "Pt1 and Pt2": "4 Si at 2.49 Å, 4 Pt at 3.04 Å and 4 La at 3.31 Å", "Pt3": "3 Si (1 at 2.42 and 2 at 2.57 Å), 2 Mg at 2.57 Å and 4 La at 3.26 Å", "Si1": "4 Pt at 2.57 Å, 4 Mg at 3.04 Å and 4 La at 3.35 Å [distorted cuboctahedron]", "Si2": "5 Pt (1 at 2.42 and 4 at 2.49 Å) and 4 La at 3.29 Å [1 more La at 3.78 Å]"}, "shortest_distances_of_other_pairs_Å": {"Si–Si": 3.95}, "lowest_mixture_of_other_formulas": [{"formula": "LaPt2Si2", "space_group": "P4/nmm", "share_of_atoms": 0.5, "formation_energy_eV_per_atom": -1.189, "structure_is_from": "the Materials Project"}, {"formula": "LaPtSi", "space_group": "I4_1md", "share_of_atoms": 0.3, "formation_energy_eV_per_atom": -1.249, "structure_is_from": "the Materials Project"}, {"formula": "MgPt", "space_group": "P4/mmm", "share_of_atoms": 0.2, "formation_energy_eV_per_atom": -0.912, "structure_is_by_analogy": true}], "energy_above_that_mixture_meV_per_atom": 14}, "structure": {"cell": {"a": 4.303, "c": 10.158}, "sites": [["La", "2g", 0, 0.5, 0.2522], ["Mg", "1a", 0, 0, 0], ["Pt", "1c", 0.5, 0.5, 0.5], ["Pt", "1d", 0, 0, 0.5], ["Pt", "2g", 0, 0.5, 0.8625], ["Si", "1b", 0.5, 0.5, 0], ["Si", "2g", 0, 0.5, 0.6242]], "relaxed_in": "r²SCAN", "before_relaxation": {"source": "a calculated one from the Alexandria database", "space_group": "P-4m2", "cell": {"a": 4.331, "c": 10.153}, "sites": [["La", "2g", 0, 0.5, 0.2523], ["Mg", "1a", 0, 0, 0], ["Pt", "1c", 0.5, 0.5, 0.5], ["Pt", "1d", 0, 0, 0.5], ["Pt", "2g", 0, 0.5, 0.8621], ["Si", "1b", 0.5, 0.5, 0], ["Si", "2g", 0, 0.5, 0.6238]]}}, "notes_on_the_results": {"notes": ["The relaxed crystal is itself among the listed phases, one from Alexandria.", "No lower state came from starting with parallel or opposed spins."]}, "run_times": {"relaxation_and_ground_state": ["The learned potential PET-MAD, first guess at the structure, which DFT may not use (10 atoms): 11 s on 4 vCPUs (AMD EPYC).", "Our DFT code, r²SCAN single point, 9 runs (10 atoms): from 12 s (192 k-points, light settings) to 24 s (486 k-points) on 4 vCPUs (AMD EPYC), summing to 2.7 min.", "Our DFT code, r²SCAN single point, 3 runs (20 atoms, spin-polarised, light settings): from 14 s (98 k-points) to 29 s (128 k-points) on 16 vCPUs (AMD EPYC), summing to 62 s.", "Our DFT code, r²SCAN relaxation (10 atoms, 196 k-points, 5 steps): 24 s on 4 vCPUs (AMD EPYC).", "Our DFT code, r²SCAN single point with band energies (10 atoms, 256 k-points, bands at 126 k-points): 14 s on 16 vCPUs (AMD EPYC).", "Our DFT code, r²SCAN single point with density of states (10 atoms, 147 k-points, 1,176-point k-mesh for the density of states): 25 s on 4 vCPUs (AMD EPYC).", "Our DFT code, r²SCAN+SOC single point with density of states (10 atoms, 147 k-points, 1,176-point k-mesh for the density of states): 33 s on 16 vCPUs (AMD EPYC).", "Together these used 44 vCPU-minutes."]}}